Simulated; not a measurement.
{"material": "amorphous SiO₂/largely crystalline HfO₂ with an oxide layer of 50% Ba and 50% Pa", "family": "dipole layers between amorphous silica and largely crystalline hafnia", "design": {"dopant": "Ba", "codopant": "Pa", "share": 50}, "added_cations_1e14_per_cm2": {"Ba": 3.63, "Pa": 3.63}, "method": "Learned potentials made this structure. NEP89 quenched the two films, and PET-MAD relaxed them, and then, with every mass set to 25 u, melted the middle of the stack at 5000 K, held it at 3200 K for 4.5 ps, cooled it to 1400 K in 9 ps and then to 100 K, and relaxed it. r²SCAN at 500 eV (PAW, Γ point, dipole correction) then relaxed it for up to 12 steps, towards 0.12 eV/Å. Atoms tagged 0 stayed where the potentials put them, and those tagged 2 moved as one body. The undoped stacks' and crystalline oxides' values were calculated beforehand in the DFT code, with the same PAW files. A threshold shift is the vacuum step of a blank, which is the same stack with a layer of HfO₂, less this stack's.", "check_against_measurements": "This method missed its check: for six elements, differences between mean shifts were 0.32 V off, where 0.25 was allowed and predicting no change gives 0.44. That supports a large change's direction, and not its size. The other quantities are unchecked. No measured shift was compared for Ba. No measured shift was compared for Pa.", "limits": "There is no silicon channel, gate metal or fixed charge, and the layer was put at the interface by hand. The potentials have no explicit long-range electrostatics. PET-MAD's energies favour large dipoles more than r²SCAN's do, so it probably exaggerates differences between layers. The slab's free faces can set its gap. The melt's height is fixed by an assumed volume for each oxide, which the added thickness mostly repeats.", "note": "This is one small glass. Its step scatters from glass to glass by 0.6 to 1.2 V, depending on the layer, so only the mean of many is a prediction. A state's shares are as the DFT code divides it among the atoms, and another division would give other shares.", "zero_of_the_shifts": "The blank only adds HfO₂ to HfO₂, which should shift nothing, yet its vacuum step lies 0.26 ± 0.05 V from that of the stack with no layer, for an unknown cause. So the zero of these shifts is unsure by about that much, and those from the blank were mostly more negative than the measured ones.", "threshold_shift_of_all_cells_V": {"mean": -0.665, "standard_error": 0.073, "cells": 128, "mean_from_the_stack_with_no_layer": -0.401}, "r2SCAN": {"vacuum_step_hafnia_less_silica_eV": -1.054, "slab_gap_eV": 2.779, "highest_filled_state_shares": {"O": 0.94, "Si": 0.02, "Hf": 0.01, "Pa": 0.02, "Ba": 0.01}, "lowest_empty_state_shares": {"O": 0.11, "Si": 0.0, "Hf": 0.01, "Pa": 0.88, "Ba": 0.0}, "threshold_shift_V": -1.332, "largest_force_left_eV_per_angstrom": 0.105, "dopants": {"Ba": {"effective_coordination_number": 5.11, "oxygen_bond_angstrom": 2.719, "share_of_its_oxygens_on_Si": 0.68, "share_of_its_oxygens_on_Hf": 0.37}, "Pa": {"effective_coordination_number": 5.25, "oxygen_bond_angstrom": 2.182, "share_of_its_oxygens_on_Si": 0.45, "share_of_its_oxygens_on_Hf": 0.59}}, "Si_O_Si_bridges": 39, "oxygens_on_one_Si": 18, "O_O_bonds": 0}, "structure_from_the_learned_potentials": {"cell_angstrom": [10.5, 10.5, 30.0], "elements": "O Si Si Si O O O Si O O O Si Si O Si O Si Si Si O Si O O Si O O O Si Si O O O O O Si O O Si O O Si O O O O Si O O Si O O O O Si O Si O O O Si Si O O Si O O O O O O O O Hf O O Hf O O O O Hf O O Hf Hf O Hf O O O Hf O Hf O O O O O Hf O Hf O O O Hf O O Hf O O Hf Hf O O Hf O O O O Hf Hf O O O O Hf O Hf O O Hf O O O Hf O O O Hf O Hf O O Hf Pa O O O O Ba Ba Pa Pa Pa O O O Ba O O O O O Ba O O", "tags": "1110001111100100011011100101100111000101100000110010101100000111001000012121221112122112221111122121211122121111212222112211112222121122222211211111111111111111111111", "positions_angstrom": [[6.032, 4.376, 12.07], [7.225, 5.307, 11.539], [6.585, 7.092, 9.25], [1.159, 3.825, 6.061], [6.919, 7.622, 6.077], [6.469, 1.469, 6.298], [10.398, 4.252, 10.038], [9.555, 3.45, 11.192], [6.438, 6.257, 16.412], [7.259, 0.313, 10.986], [4.615, 10.048, 11.116], [8.874, 3.632, 6.387], [10.361, 4.846, 8.562], [3.235, 5.131, 13.103], [3.841, 4.795, 5.865], [1.033, 4.197, 7.648], [7.846, 0.888, 6.976], [8.31, 1.043, 10.039], [3.397, 0.064, 10.192], [4.77, 3.497, 5.466], [10.253, 4.679, 15.717], [9.872, 0.562, 10.293], [6.367, 9.291, 12.747], [8.081, 8.376, 6.961], [1.217, 0.791, 8.298], [3.306, 2.73, 13.782], [1.856, 8.238, 7.479], [3.325, 6.735, 13.462], [0.596, 10.391, 9.481], [8.982, 2.022, 6.68], [10.392, 9.069, 8.93], [7.248, 5.768, 9.953], [7.256, 6.754, 12.347], [8.671, 4.657, 11.92], [2.26, 1.358, 7.195], [3.602, 4.779, 7.464], [3.718, 9.927, 8.688], [0.495, 2.012, 16.1], [2.317, 4.683, 5.273], [8.394, 2.615, 10.374], [5.933, 0.138, 11.9], [7.567, 8.204, 8.52], [1.594, 2.268, 6.046], [10.159, 4.002, 5.435], [4.715, 6.122, 5.543], [6.066, 3.047, 6.349], [5.831, 7.829, 10.483], [3.234, 1.583, 10.75], [0.318, 7.854, 7.954], [0.245, 6.421, 8.728], [1.814, 2.935, 16.262], [8.157, 9.908, 6.42], [9.769, 9.179, 13.574], [4.162, 3.597, 8.406], [10.477, 2.712, 12.21], [6.049, 7.831, 12.098], [7.372, 3.883, 5.825], [3.384, 2.216, 8.008], [7.768, 0.681, 8.561], [3.17, 9.232, 7.312], [5.41, 7.195, 6.553], [4.107, 3.987, 9.958], [1.066, 5.181, 14.933], [8.922, 9.227, 14.905], [5.585, 6.609, 8.068], [2.811, 0.039, 6.419], [1.844, 9.992, 10.47], [9.612, 7.793, 6.833], [8.996, 4.578, 7.709], [4.389, 8.449, 6.621], [5.712, 3.369, 7.921], [4.783, 7.32, 12.946], [4.213, 10.497, 24.299], [9.895, 3.095, 15.405], [5.686, 10.498, 22.914], [3.163, 10.423, 20.507], [2.921, 8.755, 24.671], [8.206, 6.997, 22.719], [10.241, 5.054, 17.324], [7.39, 8.727, 20.952], [0.512, 1.501, 19.338], [8.209, 3.498, 22.721], [9.432, 7.099, 18.913], [4.213, 3.498, 24.301], [6.797, 5.251, 23.205], [4.254, 1.764, 20.775], [0.559, 5.384, 19.164], [5.68, 6.999, 22.912], [0.114, 1.748, 24.722], [0.114, 8.749, 24.724], [2.953, 4.306, 15.299], [9.409, 2.004, 20.512], [8.02, 3.579, 20.598], [1.343, 3.448, 19.205], [1.732, 5.267, 21.056], [2.96, 10.499, 22.713], [5.361, 8.747, 24.727], [1.89, 8.79, 21.126], [9.465, 3.498, 24.302], [1.745, 6.962, 18.988], [1.547, 5.252, 23.2], [1.741, 1.677, 21.057], [9.568, 10.332, 19.161], [7.004, 0.06, 19.21], [1.55, 1.75, 23.198], [0.429, 7.001, 22.909], [10.118, 1.654, 17.473], [6.8, 1.748, 23.207], [3.056, 5.208, 17.215], [6.94, 1.76, 21.04], [5.78, 8.778, 19.054], [8.121, 6.807, 20.503], [5.685, 3.499, 22.914], [9.414, 5.037, 20.32], [1.55, 8.75, 23.197], [0.434, 10.5, 22.908], [0.112, 5.25, 24.724], [5.359, 5.249, 24.727], [8.337, 0.171, 15.408], [3.014, 3.438, 20.46], [9.463, 6.999, 24.301], [8.211, 10.492, 22.721], [4.561, 10.49, 18.908], [6.715, 3.613, 19.068], [4.059, 5.303, 19.982], [8.321, 0.172, 20.665], [2.958, 3.5, 22.717], [9.468, 10.496, 24.3], [8.172, 5.251, 24.675], [8.174, 1.75, 24.676], [8.265, 0.264, 17.448], [2.918, 5.254, 24.671], [4.107, 3.02, 18.657], [3.641, 6.628, 15.086], [6.799, 8.749, 23.204], [2.954, 7.008, 22.715], [0.433, 3.501, 22.909], [2.922, 1.751, 24.67], [4.21, 7.0, 24.3], [5.362, 1.748, 24.727], [2.914, 7.054, 20.586], [2.104, 7.639, 13.06], [8.172, 8.748, 24.677], [5.65, 1.748, 19.204], [5.429, 8.015, 15.628], [7.185, 8.924, 17.357], [7.705, 8.098, 14.953], [6.997, 5.264, 21.169], [8.997, 5.612, 15.25], [1.048, 0.532, 12.958], [6.96, 2.592, 14.893], [8.433, 6.995, 17.002], [4.901, 4.931, 17.92], [4.078, 3.256, 11.996], [0.847, 0.616, 15.436], [4.626, 7.862, 17.668], [4.363, 9.55, 15.375], [10.292, 6.705, 12.996], [5.616, 1.511, 12.658], [6.876, 1.618, 17.302], [6.791, 6.87, 19.029], [4.375, 8.503, 20.507], [4.916, 3.968, 15.972], [1.983, 8.998, 16.9], [9.755, 8.622, 16.27], [1.895, 0.131, 18.964]]}, "structure_after_r2SCAN": {"cell_angstrom": [10.5, 10.5, 30.0], "elements": "O Si Si Si O O O Si O O O Si Si O Si O Si Si Si O Si O O Si O O O Si Si O O O O O Si O O Si O O Si O O O O Si O O Si O O O O Si O Si O O O Si Si O O Si O O O O O O O O Hf O O Hf O O O O Hf O O Hf Hf O Hf O O O Hf O Hf O O O O O Hf O Hf O O O Hf O O Hf O O Hf Hf O O Hf O O O O Hf Hf O O O O Hf O Hf O O Hf O O O Hf O O O Hf O Hf O O Hf Pa O O O O Ba Ba Pa Pa Pa O O O Ba O O O O O Ba O O", "tags": "1110001111100100011011100101100111000101100000110010101100000111001000012121221112122112221111122121211122121111212222112211112222121122222211211111111111111111111111", "positions_angstrom": [[6.011, 4.372, 12.034], [7.21, 5.302, 11.516], [6.586, 7.093, 9.241], [1.159, 3.825, 6.061], [6.919, 7.622, 6.077], [6.469, 1.469, 6.298], [10.385, 4.227, 10.029], [9.526, 3.436, 11.182], [6.31, 6.289, 16.28], [7.251, 0.282, 10.985], [4.594, 10.026, 11.106], [8.874, 3.632, 6.387], [10.361, 4.846, 8.562], [3.178, 5.124, 12.891], [3.841, 4.795, 5.865], [1.033, 4.197, 7.648], [7.846, 0.888, 6.976], [8.297, 1.032, 10.042], [3.381, 0.049, 10.183], [4.77, 3.497, 5.466], [10.107, 4.748, 15.557], [9.86, 0.565, 10.285], [6.318, 9.279, 12.741], [8.081, 8.376, 6.961], [1.217, 0.791, 8.298], [3.282, 2.76, 13.739], [1.856, 8.238, 7.479], [3.247, 6.709, 13.304], [0.586, 10.397, 9.478], [8.982, 2.022, 6.68], [10.392, 9.069, 8.93], [7.258, 5.771, 9.933], [7.232, 6.748, 12.319], [8.65, 4.651, 11.899], [2.26, 1.358, 7.195], [3.602, 4.779, 7.464], [3.718, 9.927, 8.688], [0.296, 2.07, 15.993], [2.317, 4.683, 5.273], [8.35, 2.606, 10.374], [5.909, 0.123, 11.88], [7.567, 8.204, 8.52], [1.594, 2.268, 6.046], [10.159, 4.002, 5.435], [4.715, 6.122, 5.543], [6.066, 3.047, 6.349], [5.814, 7.828, 10.464], [3.237, 1.575, 10.718], [0.318, 7.854, 7.954], [0.245, 6.421, 8.728], [1.631, 2.974, 16.139], [8.157, 9.908, 6.42], [9.683, 9.185, 13.512], [4.162, 3.597, 8.406], [10.428, 2.675, 12.198], [6.024, 7.821, 12.075], [7.372, 3.883, 5.825], [3.384, 2.216, 8.008], [7.768, 0.681, 8.561], [3.17, 9.232, 7.312], [5.41, 7.195, 6.553], [4.083, 3.995, 9.954], [0.944, 5.216, 14.787], [8.769, 9.251, 14.8], [5.585, 6.609, 8.068], [2.811, 0.039, 6.419], [1.83, 9.986, 10.46], [9.612, 7.793, 6.833], [8.996, 4.578, 7.709], [4.389, 8.449, 6.621], [5.712, 3.369, 7.921], [4.754, 7.303, 12.914], [3.966, 10.468, 24.155], [9.723, 3.165, 15.275], [5.438, 10.469, 22.77], [2.914, 10.402, 20.366], [2.673, 8.726, 24.527], [7.958, 6.967, 22.575], [10.062, 5.122, 17.164], [7.124, 8.692, 20.794], [0.266, 1.504, 19.214], [7.962, 3.468, 22.577], [9.232, 7.07, 18.808], [3.966, 3.468, 24.157], [6.55, 5.221, 23.061], [4.005, 1.729, 20.626], [0.326, 5.392, 19.031], [5.433, 6.97, 22.768], [-0.133, 1.718, 24.578], [-0.134, 8.72, 24.58], [2.822, 4.34, 15.245], [9.157, 1.977, 20.386], [7.779, 3.547, 20.463], [1.108, 3.44, 19.064], [1.48, 5.257, 20.906], [2.713, 10.469, 22.569], [5.114, 8.717, 24.583], [1.639, 8.77, 20.979], [9.218, 3.468, 24.158], [1.528, 6.957, 18.845], [1.3, 5.223, 23.056], [1.498, 1.658, 20.917], [9.342, 10.332, 19.023], [6.777, 0.028, 19.057], [1.303, 1.72, 23.054], [0.182, 6.972, 22.765], [9.887, 1.713, 17.346], [6.553, 1.718, 23.063], [2.902, 5.208, 17.127], [6.684, 1.728, 20.886], [5.574, 8.751, 18.924], [7.889, 6.767, 20.366], [5.438, 3.47, 22.77], [9.167, 4.981, 20.161], [1.302, 8.721, 23.053], [0.187, 10.47, 22.764], [-0.136, 5.22, 24.58], [5.111, 5.22, 24.583], [8.153, 0.196, 15.256], [2.779, 3.419, 20.307], [9.216, 6.969, 24.157], [7.964, 10.462, 22.577], [4.331, 10.454, 18.768], [6.486, 3.586, 18.907], [3.838, 5.298, 19.87], [8.076, 0.146, 20.52], [2.711, 3.471, 22.573], [9.221, 10.466, 24.156], [7.924, 5.221, 24.531], [7.927, 1.721, 24.532], [8.059, 0.242, 17.304], [2.671, 5.225, 24.527], [3.916, 3.056, 18.552], [3.487, 6.566, 14.931], [6.551, 8.719, 23.06], [2.706, 6.978, 22.571], [0.185, 3.471, 22.765], [2.674, 1.722, 24.526], [3.963, 6.971, 24.156], [5.114, 1.718, 24.583], [2.674, 7.033, 20.455], [2.07, 7.634, 12.837], [7.924, 8.718, 24.533], [5.404, 1.713, 19.062], [5.255, 8.013, 15.481], [6.956, 8.898, 17.2], [7.564, 8.113, 14.845], [6.757, 5.233, 21.022], [8.881, 5.709, 15.083], [1.046, 0.521, 12.937], [6.829, 2.673, 14.819], [8.26, 7.013, 16.861], [4.755, 4.968, 17.859], [4.057, 3.248, 11.969], [0.648, 0.658, 15.36], [4.436, 7.827, 17.51], [4.1, 9.488, 15.22], [10.229, 6.766, 12.83], [5.575, 1.514, 12.596], [6.663, 1.572, 17.16], [6.594, 6.834, 18.87], [4.135, 8.464, 20.335], [4.786, 4.011, 15.937], [1.831, 9.02, 16.809], [9.544, 8.69, 16.216], [1.661, 0.144, 18.827]]}, "run_times": ["melt and quench of 2 cells with the learned potential PET-MAD, 64 runs (166 atoms): 2,533 to 7,048 s each on 4 vCPUs (AMD EPYC, Intel Xeon).", "r²SCAN relaxation, 128 runs (166 atoms): 292 to 1,799 s each on 16 vCPUs (AMD EPYC, Intel Xeon).", "HSE06 single point, 4 runs (166 atoms): 450 to 884 s each on 16 vCPUs (AMD EPYC, Intel Xeon)."]}